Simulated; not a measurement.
{"step": "MoO2F2* → MoOF2* + O*", "covered_by": "Si*, 12 in the cell, or 10.7 a nm²", "face": "Mo(110)", "about": "Part of a network of reactions for the thermal atomic layer deposition of Mo on itself. The slab was cut from the crystal at rev-vdW-DF2's lattice (a = 3.149 Å), and is 6.7 Å thick, with its lowest 50% of atoms held. In rev-vdW-DF2's tests of this slab with Cl, CO and an adatom, a finer k-mesh than the energies' moved an energy of adsorption by up to 0.03 eV (1.5%), a wider cell (where the site was the same) by 0.02 eV (0.8%), and more held layers by 0.02 eV (0.9%), where the percentages are of those energies' mean size. ", "method": "Plane-wave PAW DFT in our DFT code. rev-vdW-DF2 made the structures and vibrations, from starts that learned potentials proposed, and r²SCAN+rVV10, optB88-vdW and RPBE are single points on those structures. optB88-vdW is close kin to rev-vdW-DF2, so their agreement shows little. RPBE has no dispersion, so it binds large fragments too weakly, to the slab and to each other. A star marks what is adsorbed. Energies are electronic, with no zero-point energy unless they say so. PET-MAD ran with D3 dispersion. The slab is Mo64, with its lowest 32 atoms held, in a cell of 1.12 nm² by 25 Å, with a dipole correction. Its k-mesh is 2×2 shifted for structures and 3×3 for energies, which are extrapolated from a Gaussian smearing of 0.2 eV. Each energy had a search for lower electronic states. rev-vdW-DF2's also tested for a magnet, and the other methods have spin only where it found one. In a bond or a structure the slab's atoms are marked (s) and the layer's (l), and z is from the slab's highest atom under the layer alone. Atoms count as bonded within 1.22 times the sum of their covalent radii plus 0.1 Å, and hollows of different stacking aren't told apart. Wavenumbers are with the slab held still, so by the reduced mass the stretch of a bond to one of its atoms is too low, by up to about half where that atom is much the lighter. The layer is held still too, so the stretch of a heavy atom's bond to one of its light atoms can be several times too low. The layer serves as the surface. Its atoms stay near their places in the lowest arrangement found in which all touch the slab, and none of the slab's moves by over about 1.8 Å. Each energy is taken against that layer alone. Whatever the equation names is added to the whole layer. Whether such a layer would form, or last at a process's temperature, isn't tested here. Each reactant and product is at its lowest found, in a cell of its own with the whole layer.", "the_layer_alone_in_rev-vdW-DF2": {"copies_by_their_bonds": {"Si to 4 Mo": 8, "Si to 3 Mo": 4}, "contacts_of_bonding_length_between_copies": {"Si–Si": 12}}, "search": "The learned potential PET-MAD began 18 scans and 40 guesses with the bonds half made, and refined the lowest. DFT tried 3 of its lowest paths, and a lower one may exist. Moves between sites are taken to be faster than the step.", "known_errors": ["Against 15 barriers of small molecules on Ru, Rh, Ir and NiAl, derived from measurements (three are those of functionals that match molecular beams, one of them RPBE), the mean absolute error was 0.41 eV (46% of the mean size) in rev-vdW-DF2, 0.50 (55%) in r²SCAN+rVV10, 0.35 (39%) in optB88-vdW and 0.16 (18%) in RPBE. On average rev-vdW-DF2 put the 7 from the gas 0.56 eV (77%) too low, the 5 splittings on the surface 0.29 eV (31%) too low and the 3 recombinations 0.28 eV (22%) too high. In rev-vdW-DF2, 29 differences between them of over 0.2 eV (0.87 on average) were 58% off, and 86% had the right sign. So rev-vdW-DF2 missed our pass mark (0.2 eV and 25%, with differences under 50% off and 85% right in sign). RPBE met it. Trends between faces are barely tested. No measured case had a halogen, a precursor or a large ligand, or was on Mo or a silicide.", "In all 26 whole reactions that were checked against tabulated enthalpies (of metal halides, carbonyls and RuO₄), all four methods put the way from the gaseous precursor to the film too far uphill, by a mean 1.6 to 1.9 eV a molecule (47% to 57% of the mean size). Their spread doesn't show this error, and how it's shared among the steps is unknown.", "That check is of clean faces. Among spectators only two values were checked, water's binding among O on Ru and CO's barrier to burning among O on Rh (with 0.44 of a layer, against the measured 0.5), and the mean absolute error was 0.18 eV (20% of the mean size) in rev-vdW-DF2, 0.33 (37%) in r²SCAN+rVV10, 0.18 (21%) in optB88-vdW and 0.27 (30%) in RPBE. These are too few for a pass.", "A lower arrangement may exist. A fragment that is no step's reactant has seldom had such a start.", "It found one for 1 of the 2 that had none.", "In 14 random cases with no spin in the narrower cells, VASP's r²SCAN+rVV10 gave the saddles' heights over their two ends within 0.008 eV of this program's on average (1.0% of their mean size), and 0.04 eV at worst."], "outcome": "The top is a saddle that was converged on DFT's forces, with a negative curvature along its mode. DFT relaxations from its two sides gave the structures before and after it. Those could stop at 0.05 eV/Å, so either may be a shelf and no true minimum.", "top_above_the_reactants_eV": {"covered": {"r²SCAN+rVV10": 1.22, "optB88-vdW": 1.13}, "clean": {"rev-vdW-DF2": 0.22, "r²SCAN+rVV10": 0.19, "optB88-vdW": 0.18, "RPBE": 0.19}}, "top_above_the_free_molecule_eV": {"covered": {"r²SCAN+rVV10": -1.71, "optB88-vdW": -1.14, "RPBE": -0.01, "signs": "too near zero to tell"}, "clean": {"rev-vdW-DF2": -3.84, "r²SCAN+rVV10": -4.35, "optB88-vdW": -3.9, "RPBE": -2.32}}, "rise_of_the_top_from_the_clean_face_eV": {"r²SCAN+rVV10": 2.64, "optB88-vdW": 2.76, "RPBE": 2.31, "signs": "agree"}, "rates": {"about": "By transition-state theory, at kT/h over the highest in free energy of the top and the two sides, with no tunnelling, diffusion or count of equivalent paths. Where two fragments meet, a constant is per site, and is to be multiplied by both coverages. The adsorbate's atoms vibrate harmonically on a rigid slab, with imaginary modes and those under 50 cm⁻¹ raised to that, which understates the entropy of what is loosely bound. They leave out the layer's own vibrations and the entropy of its arrangements. The products apart have no energy here, so no rise to them is counted.", "°C": [200, 300, 400], "forward": {"rev-vdW-DF2_zero_point_change_to_the_top_eV": -0.04, "rev-vdW-DF2_prefactor_over_the_top_at_300_°C_per_s": "8.2e+12", "log10_rate_constant_per_s": {"rev-vdW-DF2": [1.3, 3.4, 4.8], "r²SCAN+rVV10": [0.2, 2.5, 4.1], "optB88-vdW": [1.2, 3.3, 4.8], "RPBE": [1.3, 3.4, 4.8], "range": [1.1, 0.9, 0.7], "range_without_RPBE": [1.1, 0.9, 0.7]}}, "from_the_gas": {"about": "Of an ideal gas that is trapped at every collision, and then either leaves or takes this step, on 15 sites a nm².", "collisions_per_site_and_s_at_10_Pa": [6300.0, 5700.0, 5300.0], "log10_chance_per_collision": {"rev-vdW-DF2": [0.0, 0.0, 0.0], "r²SCAN+rVV10": [0.0, 0.0, 0.0], "optB88-vdW": [0.0, 0.0, 0.0], "RPBE": [-5.0, -4.9, -4.7], "range": [5.0, 4.9, 4.7], "range_without_RPBE": [0.0, 0.0, 0.0]}}}, "in_rev-vdW-DF2": {"apart": {"MoO2F2*": "Mo to 3 Si; O to 1 Si (×2)"}, "along_the_path": {"before": {"eV_against_the_top_on_the_structures_mesh": -0.5, "parting_Mo1–O5_Å": 2.12, "bonded": "Mo to 2 Si; F to 1 Si; O to 2 Si"}, "top": {"eV_against_the_top_on_the_structures_mesh": 0.0, "parting_Mo1–O5_Å": 2.7, "bonded": "Mo to 2 Si; F to 1 Si; O to 2 Si"}, "after": {"eV_against_the_top_on_the_structures_mesh": -0.03, "parting_Mo1–O5_Å": 3.04, "bonded": "Mo to 2 Si; F to 1 Si; O to 2 Si"}}, "at_the_top": {"bonds_to_the_slab_Å": {"Mo1–Si(l)": [2.52, 2.53], "F2–Si(l)": [1.69], "O5–Si(l)": [1.69, 1.82]}, "own_bonds_Å": {"Mo1–F2": 2.38, "Mo1–F3": 1.92, "Mo1–O4": 1.68}, "bader_charge_e": -2.2, "bader_charges_e": {"Mo1": 1.61, "F2": -0.87, "F3": -0.67, "O4": -0.73, "O5": -1.54}, "work_function_eV": {"the_layer_alone": 5.19, "with_it": 5.43}, "moment_of_the_cell_μB": 0.81, "wavenumbers_cm-1": "44i 62 93 116 137 142 162 206 239 261 360 484 544 558 983", "structure_Å": "Mo1 0.00 0.00 3.69; F2 2.09 -1.09 3.41; F3 -0.34 -1.89 3.70; O4 -0.39 1.00 4.98; O5 -2.60 -0.30 3.02; Si(l) 0.97 1.63 2.03; Si(l) -1.64 0.81 1.95; Si(l) 2.24 -1.42 1.76; Si(l) -3.18 -1.33 1.81"}}, "doubts": ["Some of these results are doubtful; see the notes after them."], "notes_on_the_results": {"doubts": ["MoO2F2* moves an atom of the slab or the layer by 0.8 Å, so it doesn't simply lie on the face as that was cut.", "In rev-vdW-DF2 1 of 5 starts of MoO2F2* didn't stay as they were. The lowest of those became MoO2F* + F*, 1.00 eV below the given state, which may be short-lived.", "On PET-MAD 37 of 112 starts of MoO2F2* on the clean face broke up, so it may split as it lands. Its state is only the lowest that stayed whole."]}, "run_times": ["a search for a fragment's layers with the learned potential PET-MAD (89 atoms): 1,412 s on 16 vCPUs (AMD EPYC).", "anneals by molecular dynamics, and relaxations with a learned potential, and not DFT (76 atoms): 113 s on one shared H100.", "relaxations with a learned potential, and not DFT (76 atoms): 1 s on one shared H100.", "rev-vdW-DF2 relaxation of a slab in our DFT code, 5 runs (76 atoms): 45 to 66 s each on 16 vCPUs (AMD EPYC).", "rev-vdW-DF2 single point on a slab in our DFT code, with a search for lower electronic states, 4 runs (76 to 81 atoms): 22 to 511 s each on 16 vCPUs (AMD EPYC).", "a search for a fragment's poses with the learned potential PET-MAD (81 atoms): 1,366 s on 16 vCPUs (Intel Xeon).", "a search for a step's saddles with the learned potential PET-MAD (81 atoms): 1,466 s on 16 vCPUs (Intel Xeon).", "rev-vdW-DF2 search for a saddle and its ends in our DFT code, with the learned potential PET-MAD choosing the steps (81 atoms): 5,625 s on 16 vCPUs (Intel Xeon).", "r²SCAN+rVV10 single point on a slab in our DFT code, with a search for lower electronic states, 2 runs (76 to 81 atoms): 166 to 719 s each on 16 vCPUs (AMD EPYC, Intel Xeon).", "optB88-vdW single point on a slab in our DFT code, with a search for lower electronic states, 2 runs (76 to 81 atoms): 41 to 446 s each on 16 vCPUs (AMD EPYC).", "RPBE single point on a slab in our DFT code, with a search for lower electronic states, 2 runs (76 to 81 atoms): 73 to 305 s each on 16 vCPUs (Intel Xeon).", "rev-vdW-DF2 force constants of an adsorbate by finite differences in our DFT code (81 atoms): 696 s on 16 vCPUs (AMD EPYC)."]}